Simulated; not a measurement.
{"formula": "Sc4NS", "space_group": "C2/m", "property": "electric field gradients and quadrupole couplings", "method": {"name": "r²SCAN", "program": "dft", "known_error": "These runs use the DFT code's usual PAW data, as the ground state did."}, "notes": ["The gradients are for atoms at rest. Vzz is the tensor's principal value of largest size. A coupling is the size of eQVzz/h, for the isotope's tabulated quadrupole moment Q (Stone, IAEA, INDC(NDS)-0833, 2021). A site's number counts its element's sites in the structure's order.", "The gradients are those of the magnetic state, whose order, uneven filling of the orbitals or slight distortion can give a site a gradient or an asymmetry that the structure's symmetry forbids. Where it makes a site's atoms differ, the largest is given. An NQR line leaves out the hyperfine field of that order, which would split it."], "caution": "Some of these results are doubtful; see the notes after them.", "structure": {"cell": {"a": 11.021, "b": 3.383, "c": 6.027, "beta": 100.27}, "sites": [["Sc", "4i", 0.125, 0, 0.3353], ["Sc", "4i", 0.384, 0, 0.1019], ["N", "2a", 0, 0, 0], ["S", "2d", 0, 0.5, 0.5]], "relaxed_in": "r²SCAN", "starting_structure": "a calculated one from the Alexandria database"}, "values": {"sites": {"Sc1": {"Vzz_1e21_V_per_m2": -0.83, "asymmetry": 0.99, "isotope": "45Sc", "quadrupole_coupling_size_MHz": 4.42, "highest_NQR_line_MHz": 0.847}, "Sc2": {"Vzz_1e21_V_per_m2": 1.66, "asymmetry": 0.93, "Vzz_axis": "along c", "isotope": "45Sc", "quadrupole_coupling_size_MHz": 8.85, "highest_NQR_line_MHz": 1.72}, "N": {"Vzz_1e21_V_per_m2": -0.4, "asymmetry": 0.21, "isotope": "14N", "quadrupole_coupling_size_MHz": 0.198, "highest_NQR_line_MHz": 0.159}, "S": {"Vzz_1e21_V_per_m2": -1.85, "asymmetry": 0.86, "isotope": "33S", "quadrupole_coupling_size_MHz": 3.1, "highest_NQR_line_MHz": 1.73}}}, "ground_state": {"method": "r²SCAN", "program": "dft", "energy_above_hull_meV_per_atom": 85, "magnetic_order": "antiferromagnetic"}, "notes_on_the_results": {"notes": ["At N and S, a coarser mesh of k-points may change the gradient by up to a quarter, or by 0.04 × 10²¹ V/m² where it is small.", "Where the asymmetry is near 1, Vzz's sign and axis say little.", "The remaining notes are on the crystal's structure and ground state.", "Only some starts reach its moments, and DFT often gives such a metal moments that the real one lacks, so this one's may not be real."]}, "run_times": {"this_property": ["r²SCAN single point with electric field gradients (6 atoms, 3,456 k-points, spin-polarised): 4.9 min on 16 vCPUs (Intel Xeon).", "r²SCAN single point with electric field gradients on a coarser k-mesh as a check (6 atoms, 1,920 k-points, spin-polarised): 2.2 min on 16 vCPUs (Intel Xeon).", "Together these used 1.9 vCPU-hours."]}}